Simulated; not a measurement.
{"formula": "CeRhSb", "space_group": "F-43m", "property": "refractive index and optical absorption", "method": {"name": "r²SCAN by independent particles, moved to HSE06's gap, without excitons, local fields, phonons or spin–orbit coupling", "program": "dft", "known_error": "In our tests on 54 crystals with direct gaps over 1.2 eV, it missed the refractive index measured below the gap by 3% on average, while Abbe numbers were about a quarter too high, and absorption near the edge was often only half the measured."}, "notes": ["The onsets share the error of HSE06's gap. In our three tests on gaps that end in an empty f level, HSE06 without spin–orbit coupling lay 0 to 1.1 eV above the measured optical gap.", "The remaining notes are on the crystal's structure and ground state.", "r²SCAN leaves the 4f electron of trivalent Ce at the Fermi level, which can make an insulator a metal. A partly filled 4f shell has several states in r²SCAN, and a calculation can end in one that is up to 0.1 eV per atom above the lowest."], "caution": "Some of these results are doubtful; see the notes after them.", "values": {"refractive_index_at_long_wavelengths": 4.8, "electronic_permittivity": 23.1, "refractive_index_at_589_nm": 2.37, "abbe_number": null, "onset_of_direct_absorption_at_1_per_μm_eV": 0.96, "onset_above_band_gap_eV": 0.08, "onset_of_direct_absorption_at_10_per_μm_eV": 1.05, "direct_absorption_at_589_nm_per_μm": 36, "efficiency_of_an_ideal_solar_cell_0.5_μm_thick_by_direct_absorption_percent": 27.2}, "structure": {"cell": {"a": 6.593}, "sites": [["Ce", "4a", 0, 0, 0], ["Rh", "4c", 0.25, 0.25, 0.25], ["Sb", "4b", 0.5, 0.5, 0.5]], "relaxed_in": "r²SCAN", "starting_structure": "a calculated one from the Alexandria database"}, "ground_state": {"method": "r²SCAN", "program": "dft", "energy_above_hull_meV_per_atom": 29, "magnetic_order": "none"}, "notes_on_the_results": {"notes": ["Every transition is moved up by 0.62 eV, which makes the least direct gap 0.96 eV, as in HSE06. The band gap in HSE06 is 0.87 eV, and without phonons nothing is absorbed between the two.", "The transition across r²SCAN's least direct gap, at Γ, is weak: its Kane energy 2|p|²/m is 0.07 eV, as a mean over polarisations. That is summed over the 3 transitions within about 0.03 eV of the lowest. The first transition at that point whose mean Kane energy is 1 eV or more lies 0.56 eV higher. But absorption is strong just above that gap, so the transition across the least direct gap doesn't describe the edge.", "Up to 8 eV, the mean ε₂, smoothed by 0.1 eV, has peaks of 37 at 1.5 eV, 19 at 3.1 eV, 16 at 4.4 eV and 14 at 5.7 eV.", "Light of 589 nm lies above the direct gap, so the index there is the real part of a complex one, which we haven't tested and which can change fast with the wavelength. The index rises by 1.2167 from 656 to 486 nm, for an Abbe number of 1.1, which doesn't count, since the crystal absorbs at or near those wavelengths.", "Sunlight (AM1.5G) offers 52.1 mA/cm² above the band gap of 0.87 eV, of which a film 500 nm thick on a mirror, with no reflection at its front, absorbs 50.4 by direct transitions. With only the radiative loss of a perfect absorber with that gap, a film's efficiency would be 27.2%. That is as uncertain as the absorption near the edge.", "The shift exceeds the gap that it corrects, so the strength of the absorption near the edge is uncertain. If p, d or f levels of Sb form a band edge, spin–orbit coupling mixes them, which can brighten a weak or forbidden transition, though not one that parity forbids. r²SCAN misplaces the f levels of Ce, so the transitions from or to them are unreliable.", "Spin–orbit coupling, which is left out, narrows the least direct gap by 0.09 eV, and may move the onsets by as much.", "The remaining notes are on the crystal's structure and ground state.", "The crystal lies 29 meV per atom above another structure of this formula, a measured one (COD 4001286) in space group Pnma.", "In r²SCAN, a gap as narrow as this crystal's is often half the real one, or less."]}, "run_times": {"this_property": ["HSE06 single point with band energies (3 atoms, 6×6×6 k-mesh, bands at 4 k-points): 35 s on 16 vCPUs (Intel Xeon).", "r²SCAN single point with independent-particle optics (3 atoms, 432 k-points, 54 bands, k·p interpolation between the k-points): 31 s on 4 vCPUs (Intel Xeon).", "r²SCAN single point with independent-particle optics (3 atoms, 432 k-points, 1 k-point for the optics, 22 empty bands): 17 s on 4 vCPUs (Intel Xeon).", "Together these used 13 vCPU-minutes."]}}